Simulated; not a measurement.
{"formula": "SrCaP2", "space_group": "P-62m", "property": "point defect", "of": {"defect": "O on P's site", "site": ["P", "2e", 0, 0, 0.194]}, "method": {"name": "r²SCAN+rVV10 supercell at one k-point, searched from several starting structures in PBEsol, corrected for its size, and set against HSE06's band edges", "program": "VASP 6.6.1, with our DFT code for the band edges and the permittivity, and pydefect 0.10.1 for the correction"}, "notes": ["Charges from +1 to −1 were calculated, in a supercell of 48 atoms whose images lie 9.8 Å apart. There, at one mean-value k-point, away from Γ, VASP relaxed eleven defect structures with PBEsol, and then, with r²SCAN+rVV10, the best at each charge that the defect held. A relaxation stops, often at its first step in the second functional, once it is predicted to gain under 4 meV more in the first or 8 meV in the second, and that gain is counted. One that runs out of steps may have up to 50 meV left. The size correction (after Kumagai and Oba) uses a static permittivity of 9.7 to 14.4 by axis. Of two sites it is on the one that is lowest at a charge of +1, by 0.09 eV in PBEsol. Its other charges were started only there, and on another site its levels may differ.", "O₂ is taken as no richer than at 1000 K and 1 bar, and all else is at 0 K.", "Only the nearest neighbours are listed, so longer bonds may be left out."], "caution": "The crystal's structure or ground state is in some doubt; see the notes after the results.", "structure": {"cell": {"a": 7.794, "c": 5.924}, "sites": [["Sr", "3f", 0.3618, 0, 0], ["Ca", "3g", 0.6927, 0, 0.5], ["P", "2e", 0, 0, 0.194], ["P", "4h", "1/3", "2/3", 0.3093]], "relaxed_in": "r²SCAN+rVV10", "starting_structure": "a calculated one, made by putting other elements into a structure from the Materials Project or the Crystallography Open Database and relaxing it with the learned potential PET-OMat"}, "values": {"host_band_gap_eV": 1.14, "stable_charges": [0, -1], "transition_levels": [{"charges": "0/-1", "above_valence_band_eV": 0.06, "below_conduction_band_eV": 1.07, "kind": "shallow acceptor"}], "formation_energy_with_fermi_level_at_valence_band_top_eV": {"+1": 2.7, "0": 2.17, "-1": 2.24}, "formation_energy_with_fermi_level_in_mid_gap_eV": 1.67, "growth_for_these_energies": {"favours_the_defect": "most", "chemical_potentials_from_elements_at_0_K_eV": {"O": -4.53, "P": -0.52}, "in_equilibrium_with": ["solid CaP from the Materials Project", "solid Sr₃P₄ from the Materials Project", "solid Sr₂Ca₂P₂O from Alexandria"]}}, "ground_state": {"method": "r²SCAN+rVV10", "program": "our DFT code", "energy_above_hull_meV_per_atom": 0, "magnetic_order": "none"}, "notes_on_the_results": {"notes": ["Aligned by the mean electrostatic potential, HSE06's valence-band top lies 0.24 eV below r²SCAN+rVV10's, and its conduction-band bottom 0.19 eV above r²SCAN+rVV10's, whose gap is 0.71 eV with the supercell's settings. Unless it is said below, a deep level stays put while those edges move, so its depth changes by that edge's shift.", "The level (0/−1) is shallow: no deeper state of its hole was found by a search that began in PBEsol, and a hydrogen-like model with a calculated band mass of 0.57 free-electron masses binds it by roughly 0.064 eV. No positive state was found to be stable in the gap (though the crossing (+1/−1) lies only 0.23 eV inside the valence band).", "At a charge of −1, it has 3 Ca at 2.30 Å, where P had 1 P at 2.30 Å (of which 1 P is now 3.42 Å away), and lies 0.9 Å off the site.", "At a charge of +1 it or the atoms near it can rearrange, but the best such structure that was found misses being stable by 0.53 eV where it comes nearest: it has 1 P at 1.75 Å, where P had 1 P at 2.30 Å, and lies 0.8 Å off the site.", "The remaining notes are on the crystal's structure and ground state.", "At its size, the gap in r²SCAN+rVV10 is typically 20 to 40% too narrow, by our tests, and can be under half the real one."], "on_the_method": {"known_error": "Twenty donors' levels were 0.15 eV from measured ones on average, but the seven deeper than 0.1 eV were 0.4 off and the worst 1.4; formation energies were 0.5 eV off for Schottky and Frenkel pairs, nearly all in halides, and a like calculation of neutral oxygen vacancies was 0.8 eV off."}}, "run_times": {"this_property": ["Our DFT code, r²SCAN single point, 2 runs (12 atoms): 8 s (36 k-points) and 18 s (175 k-points) on 4 vCPUs (AMD EPYC).", "Our DFT code, r²SCAN single point with band energies (12 atoms, 96 k-points, bands at 65 k-points): 12 s on 16 vCPUs (AMD EPYC).", "Our DFT code, r²SCAN single point with band energies, 2 runs (12 atoms, 96 k-points): 12 s (bands at 6 k-points) and 19 s (bands at 22 k-points) on 4 vCPUs (AMD EPYC).", "Our DFT code, HSE06 single point with band energies (12 atoms, 80 k-points, bands at 6 k-points): 1.9 min on 16 vCPUs (Intel Xeon).", "Our DFT code, r²SCAN single point with band energies (12 atoms, 80 k-points, bands at 4 k-points): 12 s on 4 vCPUs (Intel Xeon).", "Our DFT code, r²SCAN DFPT Γ-point phonons, permittivity and Born charges with their ground state (12 atoms, 96 k-points, further k-points of its own for the field's response): 1.7 min on 16 vCPUs (Intel Xeon).", "pydefect, finite-size charge corrections, 16 runs: 2 s each on 4 vCPUs, summing to 32 s.", "Its runs, timed or not, include those on the perfect crystal, and any on an element, but not those behind its hull of competing phases."]}}